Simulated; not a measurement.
{"formula": "GeAs3", "space_group": "R-3m", "property": "optical response and colour of a metal", "method": {"name": "r²SCAN+rVV10", "program": "dft", "known_error": "In our tests on 21 metals, its reflectance near 633 nm missed the measured one by 4 percentage points in the median, but by 19 to 28 in copper, TiN and AuAl₂, and in an earlier test by 38 in VN."}, "notes": ["The spectrum is that of independent particles, without local fields or spin–orbit coupling. The free electrons' damping isn't calculated, but taken as 0.1 eV. The transitions between bands are smeared by 0.1 eV, and their lifetimes, which would smooth peaks and dips, are left out.", "A reflectance is a flat surface's at normal incidence, and the colour is that of its mirror reflection in daylight. They and ε are means over polarisations. The film is free-standing and has that mean ε, and the sunlight is AM1.5G. The sphere is far smaller than the wavelength, and a value for a range is a mean over photon energy.", "Local fields would change ε most for light polarised perpendicular to its layers.", "The lowest plasmon is taken as the first energy at which ε₁ rises through zero with an ε₂ under 2, or under 5 if that zero is sharp. The strongest peak of energy loss can lie far higher. Over 8 eV ε₁ often grazes zero, so the plasmon can be many eV wide, and another zero could have counted. Its energy hasn't been tested against measurement."], "structure": {"cell": {"a": 7.462, "c": 10.632}, "sites": [["Ge", "6c", 0, 0, 0.2323], ["As", "18h", 0.1642, 0.8358, 0.5576]], "relaxed_in": "r²SCAN+rVV10", "starting_structure": "a calculated one from the Alexandria database"}, "values": {"unscreened_plasma_energy_of_free_electrons_eV": 4.58, "least_unscreened_plasma_energy_over_polarisations_eV": 4.43, "polarisation_of_plasmon_and_onset": "none, as they are those of the mean ε", "lowest_plasmon_eV": 18.46, "interband_onset_eV": null, "reflectance_percent": {"450 nm": 50, "550 nm": 47, "633 nm": 44, "650 nm": 43}, "permittivity_at_633_nm": {"ε1": 13, "ε2": 15}, "interband_ε2": {"0.5 eV": 64, "0.75 eV": 17, "1 eV": 19, "1.25 eV": 13, "1.5 eV": 12, "2 eV": 15, "3 eV": 27, "5 eV": 10}, "colour_CIELAB": {"L*": 74, "a*": -2, "b*": -4, "C*": 4}, "sunlight_absorbed_by_an_opaque_piece_percent": 49, "daylight_through_a_10_nm_film_percent": 23, "width_of_hyperbolic_range_eV": 0.0, "absorption_of_a_small_sphere_in_water_um2_per_um3": {"400 to 700 nm": 7.4, "700 to 1350 nm": 7.5}, "mean_interband_ε2_from_800_to_2500_nm": 21}, "ground_state": {"method": "r²SCAN+rVV10", "program": "dft", "energy_above_hull_meV_per_atom": 72, "magnetic_order": "none"}, "notes_on_the_results": {"notes": ["The free electrons' plasma energy is 4.58 eV (4.4 across c and 4.9 along c). The mean ε₁ first rises through zero at 1.27 eV, but with an ε₂ of 14 that is too damped to count as a plasmon. The lowest zero that is sharp, or has little loss, is the plasmon at 18.46 eV.", "Up to 8 eV, the mean ε₂ of the transitions between bands has local peaks of 64 at 0.5 eV and 32 at 3.3 eV. It is already over 1 at 0.3 eV, the lowest energy that is looked at, so no onset is given. A clear window, in which it stays under 1 just above the plasmon, is looked for only where the plasmon lies under 5 eV.", "At 633 nm, by axis, ε is 12 + 19i across c and 13 + 7.6i along c. Depending on the polarisation, it reflects 48% across c and 37% along c, a contrast of 11 points.", "Between 0.5 and 5 eV, a small sphere of it in water absorbs with its most prominent peak at 1.32 eV, where its cross-section for each volume is 10 μm² per μm³ and ε is −1.1 + 8.8i for the polarisation that absorbs most. By 5 eV that cross-section has risen further, to 50. The sphere's plasmon needs ε₁ near −3.5 and a small ε₂.", "From 3.26 eV to 3.43 eV, ε₁ is negative for one polarisation and positive for another, and that is the widest of several such stretches. But to count as hyperbolic it has to be larger in size than ε₂ in both, and no such range is 0.05 eV wide. Within that stretch it comes nearest at 3.37 eV, where ε is −4.2 + 28i across c and 6.3 + 39i along c."]}, "run_times": {"this_property": ["r²SCAN+rVV10 single point with independent-particle optics (8 atoms, 400 k-points, 109 bands, k·p interpolation between the k-points): 41 s on 4 vCPUs (AMD EPYC)."]}}